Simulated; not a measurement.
{"formula": "MoTe2", "space_group": "P2_1/m", "property": "dilute substitutional solute", "of": {"solute": "Si"}, "method": {"name": "r²SCAN+rVV10 supercell, relaxed in a fixed cell and corrected for its strain", "program": "dft", "known_error": "In pure non-magnetic metals, plain r²SCAN missed 22 measured heats of solution by 0.13 eV on average and up to 0.5, 32 changes of volume by 0.6 Å³ and up to 3.8, with transition metals' the worst, and 18 bindings with a vacancy by 0.07 eV and up to 0.2, and all three heats at saturation were 0.3 to 0.7 eV too high; no compound was checked."}, "notes": ["One atom of Si took the place of one of Te or Mo in a supercell of 48 atoms that repeats every 9.4 Å, and the atoms were relaxed in the fixed cell. Each of six unlike sites was calculated.", "An element's sites are numbered in the order in which the structure lists them.", "The values leave out spin–orbit coupling."], "structure": {"cell": {"a": 6.321, "b": 3.493, "c": 14.178, "beta": 92.65}, "sites": [["Mo", "2e", 0.1791, 0.25, 0.4929], ["Mo", "2e", 0.6807, 0.25, 0.0074], ["Te", "2e", 0.0838, 0.25, 0.1022], ["Te", "2e", 0.4078, 0.25, 0.8549], ["Te", "2e", 0.5614, 0.25, 0.3976], ["Te", "2e", 0.9356, 0.25, 0.645]], "relaxed_in": "r²SCAN+rVV10", "starting_structure": "a calculated one from the Materials Project"}, "values": {"replaces": "Te", "site": ["Te", "2e", 0.5614, 0.25, 0.3976], "heat_of_solution_from_its_element_eV": 0.63, "chemical_potential_of_the_replaced_atom_for_that_heat_from_its_element_eV": -0.29, "heat_of_solution_at_saturation_eV": 1.23, "change_of_volume_Å3_per_solute_atom": 0.1}, "ground_state": {"method": "r²SCAN+rVV10", "program": "dft", "energy_above_hull_meV_per_atom": 15, "magnetic_order": "none"}, "notes_on_the_results": {"notes": ["Its heat of solution on Te3 is 0.63 eV, counted from Si (space group Fd-3m). That is for the growth of the host that favours the solute most, with a chemical potential, counted from the element at 0 K, of −0.29 eV for Te, in equilibrium with solid Mo₃Te₄ from the Materials Project. The heat would be 0.64 eV on Te1, 1.54 eV on Mo1, 1.58 eV on Mo2, 1.68 eV on Te4 and 1.70 eV on Te2, in the growth that favours each. So those differences needn't be site preferences. The Si prefers the site of Te3 to that of Mo1 by 1.49 eV where the host is grown poorest in Te, and the site of Te3 to that of Mo1 by 0.62 eV where it is poorest in Mo. At saturation the heat on Te3 is 1.23 eV, with chemical potentials, counted from the elements at 0 K, of −0.31 eV for Si and 0.00 eV for Te, in equilibrium with solid MoSi₂ from the Materials Project. The higher the heat at saturation, the less dissolves.", "With the Si on Te3, relaxing moves the nearest atoms: 3 Mo by 0.02 Å outwards on average. The Si ends 0.78 Å off the site, and as nearest neighbours has 3 Mo at 2.47 to 2.57 Å and 2 Te at 2.82 Å. By the cell's stress and the host's bulk modulus, each atom of Si would hardly change the crystal's volume, by 0.1 Å³. This state has no moments, and no run started with one on the solute.", "On Te1 the Si would change the volume by +0.1 Å³, ends 0.79 Å off the site, and has 3 Mo at 2.47 to 2.58 Å and 2 Te at 2.82 Å. On Mo1 it would change the volume by −0.7 Å³, and has 6 Te at 2.69 to 3.22 Å and 2 Mo at 2.82 Å. On Mo2 it would change the volume by −0.4 Å³, and has 6 Te at 2.69 to 3.22 Å and 2 Mo at 2.84 Å. On Te4 it would change the volume by −3.3 Å³, and has 3 Mo at 2.45 to 2.49 Å.", "No site between the atoms was calculated. Each cell was relaxed again after the Si had been pushed 0.3 Å off its place, so that no symmetry could hold it. That gained no more than 0.02 eV. A lower form may still have been missed. Zero-point motion and the entropy of vibrations are left out.", "The remaining notes are on the crystal's structure and ground state.", "The crystal lies 15 meV per atom above another structure of this formula, a measured one (COD 9009147) in space group P6_3/mmc."]}, "run_times": {"this_property": ["Choice of a supercell: 3 s on 16 vCPUs (Intel Xeon).", "r²SCAN+rVV10 single point (12 atoms, 480 k-points): 21 s on 16 vCPUs (AMD EPYC).", "r²SCAN+rVV10 single point, 15 runs: from 19 s (12 atoms, 480 k-points) to 2.6 min (48 atoms, 120 k-points) on 16 vCPUs (AMD EPYC), summing to 21 min.", "r²SCAN+rVV10 relaxation in a fixed cell, 18 runs (48 atoms, 16 k-points): from 45 s (5 steps) to 2.0 min (11 steps) on 16 vCPUs (AMD EPYC), summing to 24 min.", "Together these used 12 vCPU-hours.", "Its runs, timed or not, include those on the perfect crystal, but not any shared ones behind its elements' energies and its competing phases."]}}